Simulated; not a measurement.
{"formula": "InI2", "space_group": "Pnna", "property": "band gap under pressure", "method": {"name": "r²SCAN+rVV10, from cells of slightly less and more volume with the shape and atoms relaxed, at 0 K", "program": "dft", "known_error": "In our tests of r²SCAN on nine mostly stiff crystals without moments, the gap's dE/d ln V was on average 1.0 eV from the measured one and its dE/dP 7 meV per GPa, though a soft crystal's error per GPa can be many times that."}, "notes": ["The slopes leave out spin–orbit coupling, which can change them.", "The remaining notes are on the crystal's structure and ground state.", "The gap of a halide in r²SCAN+rVV10 is typically 25 to 35% too narrow, by our tests."], "values": {"gap_slope_with_pressure_meV_per_GPa": -328, "gap_slope_with_log_volume_eV": 4.53, "least_direct_gap_slope_with_log_volume_eV": 4.62, "hydrostatic_bulk_modulus_GPa": 13.8}, "structure": {"cell": {"a": 8.396, "b": 10.852, "c": 11.119}, "sites": [["In", "4c", 0.25, 0, 0.1769], ["In", "4d", 0.6558, 0.25, 0.25], ["I", "8e", 0.01, 0.5484, 0.8184], ["I", "8e", 0.1549, 0.6969, 0.4585]], "relaxed_in": "r²SCAN+rVV10", "starting_structure": "a measured one from the Crystallography Open Database"}, "ground_state": {"method": "r²SCAN+rVV10", "program": "dft", "energy_above_hull_meV_per_atom": 5, "band_gap_eV": 1.77, "band_gap_with_spin_orbit_eV": 1.73, "magnetic_order": "none"}, "notes_on_the_results": {"notes": ["With 2% less and more volume (steps of 0.02 in ln V), and the shape and atoms relaxed, the pressure changes by +0.30 and −0.25 GPa, which is a bulk modulus of 13.8 GPa. Each 1% of volume changes a by 0.27%, b by 0.39% and c by 0.35%.", "The r²SCAN+rVV10 gap changes by −92 meV when squeezed and by +89 meV when stretched, so dE/d ln V is 4.53 eV and dE/dP is −328.2 meV per GPa.", "The least direct gap changes by −93 meV when squeezed and by +92 meV when stretched, so its dE/d ln V is 4.62 eV and its dE/dP is −334.6 meV per GPa."]}, "run_times": {"this_property": ["r²SCAN+rVV10 relaxation in a fixed cell, 6 runs (24 atoms, 54 k-points): from 12 s (1 step) to 82 s (4 steps) on 16 vCPUs, summing to 4.2 min.", "r²SCAN+rVV10 single point with band energies, 3 runs (24 atoms, 12 k-points): from 9 s (bands at 19 k-points) to 20 s (bands at 21 k-points) on 16 vCPUs, summing to 41 s.", "Together these used 79 vCPU-minutes."]}}